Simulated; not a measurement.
{"formula": "ZnPtF5", "space_group": "C2/c", "property": "band gap", "method": {"name": "HSE06, without phonons or spin–orbit coupling", "program": "dft", "known_error": "In our one test on a magnet of a 4d or 5d metal HSE06's gap was about 2 eV wider than the measured one, and in 44 magnetic insulators of 3d metals it missed by 0.7 eV on average."}, "notes": ["HSE06's band edges were sought on its k-mesh, at points where the ground state's bands lie at or near their edges, and where its own levels pointed to a narrower gap. So a place that symmetry doesn't fix is usually taken from those bands, and is only rough.", "Excitations within a partly filled d shell can absorb light far below this gap.", "Spin–orbit coupling, which is left out, may change this gap.", "Coordinates of k are in the reciprocal axes of the conventional cell.", "The remaining notes are on the crystal's structure and ground state.", "The magnetic orders were compared without spin–orbit coupling, which is strong on Pt, and can change which is lowest.", "r²SCAN can choose the wrong magnetic order, or give one to a crystal that really has none."], "values": {"band_gap_eV": 2.9, "gap_type": "direct", "valence_top_at": "near k = (0.75, 0.37, −0.26)", "conduction_bottom_at": "near k = (0.75, 0.37, −0.26)", "least_direct_gap_eV": 2.9, "band_gap_with_spin_orbit_eV": null, "sizes_of_the_largest_moments_within_atomic_spheres_μB": {"Pt": 0.5}}, "structure": {"cell": {"a": 8.155, "b": 6.484, "c": 8.12, "beta": 112.82}, "sites": [["Zn", "4e", 0, 0.1015, 0.25], ["Pt", "4c", 0.25, 0.25, 0], ["F", "4e", 0, 0.7879, 0.25], ["F", "8f", 0.1172, 0.302, 0.1535], ["F", "8f", 0.1896, 0.0454, 0.4908]], "relaxed_in": "r²SCAN", "starting_structure": "a calculated one from the Alexandria database"}, "ground_state": {"method": "r²SCAN", "program": "dft", "energy_above_hull_meV_per_atom": 133, "band_gap_eV": 1.38, "band_gap_with_spin_orbit_eV": 1.2, "magnetic_order": "antiferromagnetic"}, "notes_on_the_results": {"notes": ["The valence bands are as high at the zone-boundary point k = (0.5, 0.5, 0), to within 0.01 eV.", "HSE06 with spin–orbit coupling isn't set up here for magnets. The change that the coupling makes in r²SCAN would leave a gap of 2.72 eV, but what it does to this partly filled shell there needn't hold in HSE06.", "The remaining notes are on the crystal's structure and ground state.", "Another structure of this formula, one built by analogy with a form of ZnNiF₅, in space group P-1, lies 34 meV per atom below the crystal."]}, "run_times": {"this_property": ["HSE06 single point with band energies (14 atoms, 45 k-points, bands at 9 k-points, spin-polarised): 39 s on 16 vCPUs (AMD EPYC)."]}}